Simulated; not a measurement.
{"formula": "GaSi23", "space_group": "Pm-3n", "property": "surface energy and work function", "of": {"face": "(1 0 0)", "terminations": ["2 Si, with 4 Si at 0.67 Å beneath it as cut", "GaSi6, with 2 Si at 1.19 Å beneath it as cut"]}, "method": {"name": "r²SCAN on a slab", "program": "dft", "known_error": "In our r²SCAN tests, work functions were 0.2 eV too low on average and up to 0.7 (37 faces of 16 crystals), and five elements' mean surface energies within 21% of measurement; compounds' are untested."}, "notes": ["The surface stress is rough: in our test on one face of a metal, it went from 0.8 to 1.9 N/m with the mesh and the thickness.", "The cut breaks 7.7 Si–Si (2.36 to 2.39 Å) bonds per nm², for the two new faces together.", "The slab's two sides differ, so its energy and stress are their means, and any pair of numbers is in the order of the terminations.", "The slab is bare and stoichiometric. A learned potential (PET-OMat) chose its cut and starting positions, from which r²SCAN relaxed it, with its middle held. A reconstruction may have been missed, and no other thickness was tried."], "values": {"mean_surface_energy_J_per_m2": 1.19, "work_function_eV": [4.98, 4.73], "mean_tensile_surface_stress_averaged_over_directions_N_per_m": -1.1, "outer_atoms_move_out_from_slab_middle_A": [{"Si": -0.67}, {"Ga": -0.14, "Si": {"least": -0.41, "greatest": -0.07}}]}, "structure": {"cell": {"a": 10.19}, "sites": [["Ga", "2a", 0, 0, 0], ["Si", "6c", 0.25, 0, 0.5], ["Si", "16i", 0.1833, 0.1833, 0.1833], ["Si", "24k", 0, 0.3081, 0.1171]], "relaxed_in": "r²SCAN", "starting_structure": "a calculated one from the Alexandria database", "slab": {"atoms": 48, "thickness_A": 10.2, "surface_cell": {"a": 10.19, "b": 10.19, "gamma": 90.0}}}, "ground_state": {"method": "r²SCAN", "program": "dft", "energy_above_hull_meV_per_atom": 132, "magnetic_order": "none"}, "notes_on_the_results": {"notes": ["Another cut of this face gives 1.19 J/m², as the mean of its two sides.", "The remaining notes are on the crystal's structure and ground state.", "The ground state's Fermi level lies about 0.3 eV above a gap of about 0.9 eV, with 2 electrons between them for every 48 atoms."]}, "run_times": {"this_property": ["The learned potential PET-OMat, first guess at the structure, which DFT may not use (48 atoms): 8 s on 4 vCPUs (Intel Xeon).", "The learned potential PET-OMat, screening and relaxations of candidate slabs, 4 runs: from 1.7 min (at most 112 atoms, 1 face) to 8.5 min (at most 200 atoms, 4 faces) on 16 vCPUs, summing to 16 min.", "r²SCAN relaxation in a fixed cell, 5 runs (cell with vacuum): from 45 s (48 atoms, 16 k-points, 6 steps) to 1.9 min (96 atoms, 12 k-points, 10 steps) on 16 vCPUs (AMD EPYC), summing to 6.1 min.", "r²SCAN single point, 5 runs: from 37 s (48 atoms, 36 k-points, cell with vacuum) to 93 s (96 atoms, 24 k-points, cell with vacuum) on 16 vCPUs (AMD EPYC), summing to 5.7 min.", "r²SCAN single point, 3 runs (48 atoms): from 52 s (192 k-points) to 2.1 min (252 k-points) on 4 vCPUs, summing to 4.6 min.", "Together these used 7.8 vCPU-hours.", "These runs were for 5 cuts of its faces together."]}}